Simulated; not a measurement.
{"fragment": "CHCHCHCHCH", "formula": "C5H5", "covered_by": "I*, 3 in the cell, or 3.0 a nm²", "face": "Rh(111)", "about": "Part of a network of reactions for the thermal atomic layer deposition of Rh on itself. The slab was cut from the crystal at rev-vdW-DF2's lattice (a = 3.811 Å), and is 6.6 Å thick, with its lowest 50% of atoms held. In rev-vdW-DF2's tests of this slab with Cl, CO and an adatom, a finer k-mesh than the energies' moved an energy of adsorption by up to 0.01 eV (0.6%), a wider cell (where the site was the same) by 0.04 eV (2.1%), and more held layers by 0.06 eV (3.0%), where the percentages are of those energies' mean size. The clean slab has no moment in rev-vdW-DF2, but r²SCAN+rVV10 has a magnetic state that is 3 meV an atom lower, which isn't used.", "method": "Plane-wave PAW DFT in our DFT code. rev-vdW-DF2 made the structures and vibrations, from starts that learned potentials proposed, and r²SCAN+rVV10, optB88-vdW and RPBE are single points on those structures. optB88-vdW is close kin to rev-vdW-DF2, so their agreement shows little. RPBE has no dispersion, so it binds large fragments too weakly, to the slab and to each other. A star marks what is adsorbed. Energies are electronic, with no zero-point energy unless they say so. PET-MAD ran with D3 dispersion. The slab is Rh64, with its lowest 32 atoms held, in a cell of 1.01 nm² by 22.5 Å, with a dipole correction. Its k-mesh is 2×2 shifted for structures and 3×3 shifted for energies, which are extrapolated from a Gaussian smearing of 0.2 eV. Each energy had a search for lower electronic states. rev-vdW-DF2's also tested for a magnet, and the other methods have spin only where it found one. In a bond or a structure the slab's atoms are marked (s) and the layer's (l), and z is from the slab's highest atom under the layer alone. Atoms count as bonded within 1.22 times the sum of their covalent radii plus 0.1 Å, and hollows of different stacking aren't told apart. Wavenumbers are with the slab held still, so by the reduced mass the stretch of a bond to one of its atoms is too low, by up to about half where that atom is much the lighter. The layer is held still too, so the stretch of a heavy atom's bond to one of its light atoms can be several times too low. The layer's copies are spectators, and whatever the equation names is added to them. Every structure has that same count, which stay whole on the slab but are arranged anew, and its energy is taken against the layer alone, as its own search arranged it, which needn't be the lowest way. What is added can squeeze the spectators into the rest of a small cell, which can cost more than on a wide face at this coverage. Only a metal atom that is added, bare or in a complex, may bond to spectators, and not if one of its ligands is their like. Any other bond to one counts as another species, and so as another step. Whether such a layer would form, or last at a process's temperature, isn't tested here.", "the_layer_alone_in_rev-vdW-DF2": {"copies_by_their_bonds": {"I to 3 Rh": 3}}, "known_errors": ["Against 9 binding energies of H, O and small molecules on Ru, Rh and Ir, derived from measurements, the mean absolute error was 0.33 eV (29% of the mean size) in rev-vdW-DF2, 0.49 (43%) in r²SCAN+rVV10, 0.33 (29%) in optB88-vdW and 0.29 (25%) in RPBE. In rev-vdW-DF2, all of them were too strong. RPBE's error is mostly that of NH₃ and two alkanes, which it binds too weakly or not at all. In rev-vdW-DF2, 7 differences between them of over 0.2 eV (0.61 on average) were 25% off, and 100% had the right sign. So rev-vdW-DF2 missed our pass mark (0.2 eV and 25%, with differences under 50% off and 85% right in sign). Trends between faces are barely tested. No measured case had a halogen, a precursor or a large ligand, or was on Mo or a compound.", "That check is of clean faces. Among spectators only two values were checked, water's binding among O on Ru and CO's barrier to burning among O on Rh (with 0.44 of a layer, against the measured 0.5), and the mean absolute error was 0.18 eV (20% of the mean size) in rev-vdW-DF2, 0.33 (37%) in r²SCAN+rVV10, 0.18 (21%) in optB88-vdW and 0.27 (30%) in RPBE. These are too few for a pass.", "A lower arrangement may exist. A fragment that is no step's reactant has seldom had such a start.", "Of 161 random states and tops on covered faces, a search twice as long from another seed found one lower by over 0.1 eV for 29 (18%), by 1.12 eV at most, and only a higher one for 25. It found one for 1 of the 2 that had none.", "In 14 random cases with no spin in the narrower cells, VASP's r²SCAN+rVV10 gave the saddles' heights over their two ends within 0.008 eV of this program's on average (1.0% of their mean size), and 0.04 eV at worst."], "search": "The learned potential PET-MAD relaxed 72 starts, and then 32 changes to the lowest. Some were set aside, as it broke up (22 starts); it bonded to a spectator (1 start). Another learned potential relaxed the lowest again. DFT relaxed 5 of the proposed structures.", "reaction": "5 CH4(g) → CHCHCHCHCH* + 7.5 H2(g)", "its_energy_eV": {"covered": {"rev-vdW-DF2": 4.25, "r²SCAN+rVV10": 4.62, "optB88-vdW": 4.38, "RPBE": 6.47, "range": "2.22 eV, 45% of their mean size (0.37 eV without RPBE)", "signs": "agree"}, "clean": {"rev-vdW-DF2": 3.96, "r²SCAN+rVV10": 4.32, "optB88-vdW": 4.13, "RPBE": 6.01}}, "rise_from_the_clean_face_eV": {"rev-vdW-DF2": 0.29, "r²SCAN+rVV10": 0.3, "optB88-vdW": 0.25, "RPBE": 0.46, "range": "0.21 eV, 65% of their mean size (0.05 eV without RPBE)", "signs": "agree"}, "in_rev-vdW-DF2": {"bonded": "C to 2 Rh; C to 1 Rh (×3); C to 3 Rh", "bonded_on_the_clean_face": "C to 3 Rh; C to 1 Rh (×3); C to 2 Rh", "bonds_to_the_slab_Å": {"C1–Rh(s)": [2.04, 2.05], "C3–Rh(s)": [2.16], "C5–Rh(s)": [2.22], "C7–Rh(s)": [2.15], "C9–Rh(s)": [2.01, 2.13, 2.29]}, "own_bonds_Å": {"C1–C3": 1.46, "C3–C5": 1.43, "C5–C7": 1.46, "C7–C9": 1.44}, "bader_charge_e": -0.44, "bader_charges_e": {"C1": -0.2, "C3": -0.07, "C5": -0.06, "C7": -0.06, "C9": -0.27}, "work_function_eV": {"the_layer_alone": 4.59, "with_it": 4.26}, "wavenumbers_cm-1": "151 188 288 321 376 404 467 476 522 561 679 700 758 797 829 888 917 974 1057 1074 1142 1169 1318 1356 1377 2721 2959 3010 3011 3050", "to_the_nearest_spectators_Å": ["H4–I(l) 2.97", "H2–I(l) 3.27", "H6–I(l) 3.39"], "structure_Å": "C1 0.00 0.00 1.67; H2 0.76 0.28 2.42; C3 -1.13 -0.82 2.09; H4 -0.91 -1.76 2.61; C5 -2.48 -0.36 2.17; H6 -3.20 -1.02 2.67; C7 -2.84 1.05 2.09; H8 -3.64 1.39 2.76; C9 -1.93 2.00 1.52; H10 -1.86 3.00 2.03; Rh(s) 0.77 -0.95 0.04; Rh(s) -0.54 1.35 0.22; Rh(s) -1.98 -1.02 0.11; Rh(s) -3.32 1.36 0.03; Rh(s) -1.93 3.68 -0.03; I(l) 0.85 -4.12 2.17; I(l) 3.50 2.06 2.20; I(l) -4.68 -4.03 2.17"}, "run_times": ["a search for a fragment's layers with the learned potential PET-MAD (74 atoms): 710 s on 16 vCPUs (AMD EPYC).", "anneals by molecular dynamics, and relaxations with a learned potential, and not DFT (67 atoms): 91 s on one shared H100.", "relaxations with a learned potential, and not DFT, 2 runs (67 to 77 atoms): 1 s each on one shared H100.", "rev-vdW-DF2 relaxation of a slab in our DFT code, 10 runs (67 to 77 atoms): 32 to 180 s each on 16 vCPUs (AMD EPYC, Intel Xeon).", "rev-vdW-DF2 single point on a slab in our DFT code, with a search for lower electronic states, 3 runs (67 to 77 atoms): 73 to 275 s each on 16 vCPUs (AMD EPYC, Intel Xeon).", "a search for a fragment's poses with the learned potential PET-MAD (74 atoms): 489 s on 16 vCPUs (AMD EPYC).", "a search for a fragment's poses among spectators with the learned potential PET-MAD (77 atoms): 431 s on 16 vCPUs (Intel Xeon).", "r²SCAN+rVV10 single point on a slab in our DFT code, with a search for lower electronic states, 2 runs (67 to 77 atoms): 119 to 493 s each on 16 vCPUs (AMD EPYC, Intel Xeon).", "optB88-vdW single point on a slab in our DFT code, with a search for lower electronic states, 2 runs (67 to 77 atoms): 34 to 59 s each on 16 vCPUs (AMD EPYC).", "RPBE single point on a slab in our DFT code, with a search for lower electronic states, 2 runs (67 to 77 atoms): 30 to 35 s each on 16 vCPUs (AMD EPYC).", "rev-vdW-DF2 force constants of an adsorbate by finite differences in our DFT code, 2 runs (77 atoms): 373 to 446 s each on 16 vCPUs (AMD EPYC)."]}